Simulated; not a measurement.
{"formula": "BaPt2SbAs", "space_group": "P2_1/m", "property": "electric field gradients and quadrupole couplings", "method": {"name": "r²SCAN", "program": "dft", "known_error": "In our tests on 74 crystals, 83 quadrupole couplings of various elements lay typically 10% from the measured ones, and within 25% four times in five, though small ones can be far off."}, "notes": ["The gradients are for atoms at rest. Vzz is the tensor's principal value of largest size. A coupling is the size of eQVzz/h, for the isotope's tabulated quadrupole moment Q (Stone, IAEA, INDC(NDS)-0833, 2021). A site's number counts its element's sites in the structure's order.", "Spin–orbit coupling is left out, which can move the gradients at and beside Pt and Sb. In our tests it moved some heavy elements' by next to nothing, and Bi's in Bi₂Se₃ by over half."], "caution": "Some of these results are doubtful; see the notes after them.", "structure": {"cell": {"a": 4.73, "b": 4.665, "c": 10.316, "beta": 91.62}, "sites": [["Ba", "2e", 0.2423, 0.25, 0.2621], ["Pt", "2e", 0.254, 0.25, 0.6004], ["Pt", "2e", 0.8027, 0.25, 0.0025], ["Sb", "2e", 0.2874, 0.25, 0.8726], ["As", "2e", 0.7504, 0.25, 0.5002]], "relaxed_in": "r²SCAN", "starting_structure": "a calculated one from the Open Quantum Materials Database"}, "values": {"sites": {"Ba": {"Vzz_1e21_V_per_m2": -4.2, "asymmetry": 0.32, "isotope": "137Ba", "quadrupole_coupling_size_MHz": 24.0, "highest_NQR_line_MHz": 12.2}, "Pt1": {"Vzz_1e21_V_per_m2": null}, "Pt2": {"Vzz_1e21_V_per_m2": null}, "Sb": {"Vzz_1e21_V_per_m2": 6.61, "asymmetry": 0.05, "isotope": "121Sb", "quadrupole_coupling_size_MHz": 86.8, "highest_NQR_line_MHz": 26.0}, "As": {"Vzz_1e21_V_per_m2": -9.87, "asymmetry": 0.24, "Vzz_axis": "at 66° to its shortest bond (to Pt)", "isotope": "75As", "quadrupole_coupling_size_MHz": 74.2, "highest_NQR_line_MHz": 37.5}}}, "ground_state": {"method": "r²SCAN", "program": "dft", "energy_above_hull_meV_per_atom": 0, "magnetic_order": "none"}, "notes_on_the_results": {"notes": ["In 10²¹ V/m², Vzz comes out as −2.86 (asymmetry 0.46) at Pt1 and −5.57 (asymmetry 0.55) at Pt2. That isn't given as a value, since it's what is left of large parts that cancel, on which our codes have disagreed.", "By Löwdin's projections, As's p orbital along the axis of Vzz holds 1.27 electrons, and the two across it 1.11 each on average. These counts move charge from anions to cations, so they compare only between sites with like neighbours, and to about 0.03 electron. In our tests an imbalance of under 0.2 electron followed the gradient poorly.", "At Ba and Sb, a coarser mesh of k-points may change the gradient by up to a quarter, or by 0.04 × 10²¹ V/m² where it is small."]}, "run_times": {"this_property": ["r²SCAN single point with electric field gradients, 2 runs (10 atoms): 30 s (880 k-points) and 46 s (1,716 k-points) on 16 vCPUs (AMD EPYC).", "r²SCAN single point (10 atoms, 384 k-points): 26 s on 16 vCPUs (AMD EPYC).", "Together these used 27 vCPU-minutes."]}}